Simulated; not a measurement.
{"formula": "V4Mn5Zn", "space_group": "P4/mmm", "property": "magnetic moments under pressure", "method": {"name": "r²SCAN, from cells of slightly less and more volume with the shape and atoms relaxed, at 0 K", "program": "dft", "known_error": "In our tests of r²SCAN on three strongly magnetic metals, the net moment's fall with pressure was within 12% of the measured one in two of them, but three times too small in YFe₂, and in 29 crystals whose d ln m/d ln V was 1 or more, another meta-GGA found no magnetic order in half, and typically differed by a factor of two in the rest."}, "notes": ["r²SCAN can give V, Cr or Mn moments that are too large, or that the real metal lacks, and may then make it far too soft. In one test, on ten metals in which a third or more of the atoms were of those elements and had at least 1 μB, three bulk moduli were 24 to 43% below the measured ones, and the rest within 18%.", "The remaining notes are on the crystal's structure and ground state.", "r²SCAN can give a metal moments that are too large, or that the real one lacks, and can choose the wrong order.", "r²SCAN's large moments on V or Mn made several metals' volumes over 5% too large in our tests."], "structure": {"cell": {"a": 3.053, "c": 14.643}, "sites": [["V", "2g", 0, 0, 0.1014], ["V", "2g", 0, 0, 0.3056], ["Mn", "1c", 0.5, 0.5, 0], ["Mn", "2h", 0.5, 0.5, 0.2008], ["Mn", "2h", 0.5, 0.5, 0.3977], ["Zn", "1b", 0, 0, 0.5]], "relaxed_in": "r²SCAN", "starting_structure": "a calculated one from the Alexandria database"}, "values": {"log_moment_slope_with_log_volume": 1.29, "hydrostatic_bulk_modulus_GPa": 95.1}, "ground_state": {"method": "r²SCAN", "program": "dft", "energy_above_hull_meV_per_atom": 10, "magnetic_order": "antiferromagnetic"}, "notes_on_the_results": {"notes": ["With 2% less and more volume (steps of 0.02 in ln V), and the shape and atoms relaxed, in the same magnetic order, the pressure changes by +2.00 and −1.81 GPa, which is a bulk modulus of 95.1 GPa. Each 1% of volume changes a by 0.37% and c by 0.26%.", "The integral of the spin density's size, which is 2.64 μB per atom, changes by −2.63% when squeezed and by +2.51% when stretched, so d ln m/d ln V is 1.29."]}, "run_times": {"this_property": ["r²SCAN relaxation in a fixed cell, 5 runs (20 atoms, 324 k-points, spin-polarised): from 37 s to 1.8 min (both of those: 3 steps) on 16 vCPUs, summing to 5.2 min."]}}